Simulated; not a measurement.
{"formula": "Na3EuTi2Nb2O12", "space_group": "P1", "property": "relaxed structure and formation energy", "method": {"name": "r²SCAN", "program": "dft", "known_error": "On oxides and halides in our tests, it missed measured formation enthalpies by 0.07 eV per atom and volumes by 1% on average. Its competing phases and elements may have used any of our builds. Put on one zero, their energies agreed within 0.13 meV per atom in nine of ten, but about one magnetic run in fifty ended in another state."}, "notes": ["The hull is built from a list of measured and predicted phases of these elements, in the same method. Most of those were relaxed by a learned potential and then loosely by DFT, which in a few left the potential's cell as it was.", "In our tests the cohesive energies of 22 transition metals missed by 0.4 eV per atom on average, and a compound carries its elements' errors in proportion.", "A label such as Na1 counts that element's sites, in the structure's order.", "Our list of phases has no other structure of this formula, so none was compared.", "The relaxed crystal is itself among the listed phases, one from the Materials Project.", "r²SCAN puts Eu's filled 4f levels too high, which narrows the gap of a compound of divalent Eu or closes it, and its volume can be 5% too small. It also binds trivalent Eu too weakly, by about 0.6 eV for each Eu atom beyond its usual error, in our test against measurement.", "Beside the open 4f shell of trivalent Ce, Eu or Yb, the gap in r²SCAN usually opens at the 4f levels, and was 4 to 8 times too narrow in our tests on five oxides.", "r²SCAN can choose the wrong magnetic order, or give one to a crystal that really has none."], "caution": "Some of these results are doubtful; see the notes after them.", "values": {"formation_energy_eV_per_atom": -2.944, "energy_above_hull_meV_per_atom": 11, "cohesive_energy_eV_per_atom": 6.03, "band_gap_eV": 0.63, "gap_is_direct": true, "least_direct_gap_eV": 0.63, "density_g_per_cm3": 5.0, "volume_Å3_per_atom": 11.54, "magnetic_order": "ferromagnetic", "kind_of_order_is_decided_in_this_method": false, "net_moment_μB_per_formula_unit": 6.0, "dimensions_of_bonding": 3, "is_polar": true, "nearest_neighbours_Å": {"Ti–O": 1.82, "Nb–O": 1.85, "Na–O": 2.3, "Eu–O": 2.33}, "neighbours": {"Na1": "9 O at 2.30 to 2.96 Å [3 more O at 3.13 to 3.20 Å]", "Na2": "8 O at 2.40 to 2.68 Å [1 more O at 3.03 Å]", "Na3": "10 O (3 at 2.37 to 2.40 and 7 at 2.72 to 3.04 Å) [2 more O at 3.14 to 3.17 Å]", "Eu": "10 O (8 at 2.33 to 2.53 and 2 at 3.12 to 3.17 Å) [2 more O at 3.32 to 3.34 Å]", "Ti1 and Ti2": "6 O at 1.82 to 2.15 Å [TiO₆ octahedron, uneven bonds, angles 81 to 100°]", "Nb1 and Nb2": "6 O at 1.85 to 2.16 Å [NbO₆ octahedron, uneven bonds, angles 81 to 97°]", "O1": "1 Nb at 1.90 Å, 1 Ti at 1.98 Å (Nb–O–Ti 161°) and 4 Na (2 at 2.40 to 2.57 and 2 at 2.95 to 3.04 Å)", "O2, O8 and O9": "1 Ti at 1.84 to 2.04 Å, 1 Nb at 1.94 to 2.16 Å, 2 Na (1 at 2.37 to 2.40 and 1 at 2.83 to 2.96 Å) and 1 Eu at 2.46 to 2.53 Å", "O3": "1 Nb at 1.90 Å, 1 Ti at 2.15 Å, 2 Na at 2.40 and 2.81 Å and 1 Eu at 2.52 Å", "O4 and O5": "1 Nb at 1.94 to 2.05 Å, 1 Ti at 1.91 to 2.05 Å (Nb–O–Ti 156 to 157°), 1 Eu at 2.43 Å and 2 Na at 2.64 to 2.75 Å", "O6 and O10": "1 Nb at 1.92 to 2.08 Å, 1 Ti at 1.82 to 1.97 Å (Nb–O–Ti 153°) and 3 Na (1 at 2.30 to 2.34 and 2 at 2.66 to 2.83 Å)", "O7": "1 Ti at 1.94 Å, 1 Nb at 2.06 Å (Ti–O–Nb 160°), 2 Eu at 2.43 and 3.12 Å and 1 Na at 2.44 Å", "O11": "1 Nb at 1.85 Å, 1 Ti at 2.10 Å and 3 Na (1 at 2.33, 1 at 2.68 and 1 at 2.81 Å)", "O12": "1 Ti at 1.94 Å, 1 Nb at 2.09 Å, 1 Eu at 2.33 Å and 1 Na at 2.41 Å"}, "shortest_distances_of_other_pairs_Å": {"Na–Nb": 3.2, "Eu–Ti": 3.23, "Na–Ti": 3.25, "Eu–Nb": 3.29, "Na–Na": 3.78, "Ti–Nb": 3.78, "Na–Eu": 3.78}, "lowest_mixture_of_other_formulas": [{"formula": "NaNbO3", "space_group": "R3c", "share_of_atoms": 0.5, "formation_energy_eV_per_atom": -2.741, "structure_is_from": "the Materials Project"}, {"formula": "NaEuTi2O6", "space_group": "Pmc2_1", "share_of_atoms": 0.5, "formation_energy_eV_per_atom": -3.169, "structure_is_from": "our own calculations"}], "energy_above_that_mixture_meV_per_atom": 11}, "structure": {"cell": {"a": 5.433, "b": 5.499, "c": 7.726, "alpha": 90, "beta": 89.92, "gamma": 90.04}, "sites": [["Na", "1a", 0, 0, 0], ["Na", "1a", 0.003, 0.9496, 0.5017], ["Na", "1a", 0.4897, 0.4885, 0.0032], ["Eu", "1a", 0.4909, 0.4405, 0.5022], ["Ti", "1a", -0.0084, 0.4694, 0.2575], ["Ti", "1a", 0.5057, 0.969, 0.7506], ["Nb", "1a", -0.0067, 0.4765, 0.7616], ["Nb", "1a", 0.5022, 0.9701, 0.24], ["O", "1a", 0.0493, 0.4651, 0.0041], ["O", "1a", 0.204, 0.2157, 0.2993], ["O", "1a", 0.2047, 0.2144, 0.7032], ["O", "1a", 0.2875, 0.6972, 0.2897], ["O", "1a", 0.2888, 0.6998, 0.7137], ["O", "1a", 0.4238, 0.9953, 0.999], ["O", "1a", 0.5576, 0.0038, 0.5032], ["O", "1a", 0.6889, 0.2929, 0.7682], ["O", "1a", 0.6918, 0.2945, 0.2364], ["O", "1a", 0.7816, 0.7888, 0.7869], ["O", "1a", 0.7856, 0.786, 0.2131], ["O", "1a", 0.9127, 0.5212, 0.4994]], "relaxed_in": "r²SCAN", "before_relaxation": {"source": "a calculated one from the Materials Project", "space_group": "P1", "cell": {"a": 5.503, "b": 5.586, "c": 7.83, "alpha": 89.94, "beta": 89.96, "gamma": 89.77}, "sites": [["Na", "1a", 0, 0, 0], ["Na", "1a", 0.0104, 0.954, 0.5015], ["Na", "1a", 0.5062, 0.4977, 0.001], ["Eu", "1a", 0.5012, 0.4418, 0.5015], ["Ti", "1a", 0.0008, 0.468, 0.259], ["Ti", "1a", 0.5114, 0.9663, 0.7453], ["Nb", "1a", 0.0038, 0.4744, 0.7635], ["Nb", "1a", 0.5068, 0.9682, 0.2384], ["O", "1a", 0.0651, 0.4696, 0.0059], ["O", "1a", 0.2217, 0.2177, 0.2968], ["O", "1a", 0.2256, 0.215, 0.7069], ["O", "1a", 0.2929, 0.6988, 0.2928], ["O", "1a", 0.2961, 0.7018, 0.7107], ["O", "1a", 0.432, 0.9823, 0.9978], ["O", "1a", 0.5685, 0.0027, 0.5043], ["O", "1a", 0.7089, 0.2808, 0.7729], ["O", "1a", 0.7117, 0.2851, 0.2324], ["O", "1a", 0.7854, 0.7785, 0.7844], ["O", "1a", 0.7916, 0.775, 0.2162], ["O", "1a", 0.9273, 0.5097, 0.4985]]}}, "notes_on_the_results": {"notes": ["DFT reaches this structure both by itself and after a learned potential has taken the relaxation's first steps. No distortion of lower symmetry was looked for, except any that an order of spins or orbitals brings, so the crystal may be unstable against one.", "Through its 9 O, Na1 shares faces with 2 Na, 1 Ti and 1 Nb, edges with 4 Na, 3 Ti and 3 Nb, and corners with 2 Na and 4 Eu. Through its 8 O, Na2 shares faces with 1 Eu, 1 Ti and 1 Nb, edges with 2 Na, 2 Eu, 2 Ti and 2 Nb, and corners with 4 Na, 1 Eu, 1 Ti and 1 Nb. Through its 10 O, Na3 shares faces with 2 Na, 2 Ti and 2 Nb, edges with 2 Na, 2 Eu, 2 Ti and 2 Nb, and corners with 8 Na. Through its 10 O, Eu shares faces with 1 Na, 2 Ti and 2 Nb, edges with 4 Na, 2 Ti and 2 Nb, and corners with 5 Na and 4 Eu. Through its 6 O, Ti1 shares faces with 3 Na and 1 Eu, edges with 2 Na and 1 Eu, and corners with 1 Na and 6 Nb. Through its 6 O, Ti2 shares faces with 1 Na and 1 Eu, edges with 5 Na and 1 Eu, and corners with 6 Nb. Through its 6 O, Nb1 shares faces with 3 Na and 1 Eu, edges with 2 Na and 1 Eu, and corners with 1 Na and 6 Ti. Through its 6 O, Nb2 shares faces with 1 Na and 1 Eu, edges with 5 Na and 1 Eu, and corners with 6 Ti.", "The formation energy is relative to bcc Na, distorted bcc Eu (antiferromagnetic in r²SCAN), ω-Ti (lower in r²SCAN than its usual form), bcc Nb and O₂ molecules.", "Its Eu has a moment of about 6 μB, which marks it as trivalent, or nearly so. The real trivalent ion has no moment in its ground state, since its orbital moment, which is left out here, cancels its spin. r²SCAN also puts its one empty majority-spin 4f level at or just above the Fermi level, which closes any real gap or makes it far too narrow.", "The magnetic order is undecided, since the lowest states are too close to rank with confidence.", "The band gap is direct, at the zone-boundary point k = (0.5, −0.5, 0). Both edges of the gap belong to the majority spin. The conduction bands are as low at the zone-boundary point k = (0.5, −0.5, 0.5), to within 0.01 eV. Here k is in the reciprocal axes of the conventional cell."]}, "run_times": {"relaxation_and_ground_state": ["The learned potential PET-OMat, first guess at the structure, which DFT may not use (20 atoms): 9 s on 4 vCPUs (AMD EPYC).", "r²SCAN single point, 16 runs (spin-polarised): from 19 s (20 atoms, 36 k-points) to 1.8 min (40 atoms, 98 k-points) on 16 vCPUs, summing to 12 min.", "r²SCAN relaxation, 2 runs (20 atoms, spin-polarised, 6 steps): 28 s (36 k-points) and 80 s (72 k-points) on 16 vCPUs (Intel Xeon).", "r²SCAN single point with band energies, 2 runs (20 atoms, 196 k-points, spin-polarised): 65 s (bands at 276 k-points) and 1.9 min (bands at 77 k-points) on 16 vCPUs.", "Together these used 4.4 vCPU-hours."]}}